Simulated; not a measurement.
{"formula": "Ag2Sc2NpSe6", "space_group": "C2/m", "property": "refractive index and optical absorption", "method": {"name": "r²SCAN+rVV10 by independent particles, moved to HSE06's gap, without excitons, local fields, phonons or spin–orbit coupling", "program": "dft", "known_error": "We have no test on magnets, and in our tests on 54 other crystals with direct gaps over 1.2 eV, it missed the refractive index measured below the gap by 3% on average."}, "notes": ["In a magnet one shift for all transitions is crude, and those within an ion's own shell, which colour many such crystals, are missing. With Np, spin–orbit coupling could lower the edge by anything from almost nothing to about 1.2 eV, and no value from this spectrum is corrected for that. If p, d or f levels of Np form a band edge, spin–orbit coupling mixes them, which can brighten a weak or forbidden transition, though not one that parity forbids, and can shrink the spread between polarisations. r²SCAN+rVV10 misplaces the f levels of Np, so the transitions from or to them are unreliable.", "Spin–orbit coupling, which is left out, splits a partly filled f shell, and may change the gap and this spectrum markedly.", "The onsets share the error of HSE06's gap. We have no test on such magnets, and in our tests on four magnetic dioxides of actinides HSE06 missed the measured gap by 0.3 eV on average.", "The remaining notes are on the crystal's structure and ground state.", "A partly filled 5f shell has several states in r²SCAN, and a calculation can end in one that is up to 0.1 eV per atom above the lowest, with another gap and another ranking of the magnetic orders.", "The ground state's moments on neptunium are the spins alone, without the orbital moments that spin–orbit coupling brings. The real moments on neptunium, and their order, may be quite different, or they may vanish.", "r²SCAN puts the filled 5f levels of neptunium too high and the empty ones too low, so the real gap may be much wider than r²SCAN's.", "r²SCAN+rVV10 can choose the wrong magnetic order, or give one to a crystal that really has none."], "caution": "Some of these results are doubtful; see the notes after them.", "structure": {"cell": {"a": 6.849, "b": 11.987, "c": 6.685, "beta": 102.45}, "sites": [["Ag", "4g", 0, 0.1229, 0], ["Sc", "4h", 0, 0.3325, 0.5], ["Np", "2c", 0, 0, 0.5], ["Se", "4i", 0.2995, 0, 0.2676], ["Se", "8j", 0.2218, 0.1739, 0.7327]], "relaxed_in": "r²SCAN+rVV10", "starting_structure": "a calculated one from the Alexandria database"}, "values": {"refractive_index_at_long_wavelengths": 2.83, "electronic_permittivity": 8.03, "refractive_index_at_589_nm": 3.38, "refractive_index_at_589_nm_by_polarisation": {"nearly perpendicular to the ab plane": 3.11, "along b": 3.44, "at 5° from a": 3.58}, "birefringence_at_long_wavelengths": 0.187, "birefringence_at_589_nm": 0.467, "abbe_number": null, "onset_of_direct_absorption_at_1_per_μm_eV": 1.97, "onset_above_band_gap_eV": 0.2, "onset_of_direct_absorption_at_10_per_μm_eV": 2.49, "direct_absorption_at_589_nm_per_μm": 2.3, "efficiency_of_an_ideal_solar_cell_0.5_μm_thick_by_direct_absorption_percent": 22.3}, "ground_state": {"method": "r²SCAN+rVV10", "program": "dft", "energy_above_hull_meV_per_atom": 39, "magnetic_order": "antiferromagnetic"}, "notes_on_the_results": {"notes": ["Every transition is moved up by 0.76 eV, which makes the least direct gap 1.81 eV, as in HSE06. The band gap in HSE06 is 1.77 eV, and without phonons nothing is absorbed between the two.", "The transition across r²SCAN+rVV10's least direct gap is weak: its Kane energy 2|p|²/m is 0.06 eV, as a mean over polarisations. That is summed over the 2 transitions within about 0.03 eV of the lowest. The first transition at that point whose mean Kane energy is 1 eV or more lies 1.93 eV higher.", "Some polarisation reaches 1 per μm at 1.83 eV, and at 2.03 eV all of them do, a spread of 0.20 eV. The first polarisation lies nearly perpendicular to the ab plane and the last along b, 90° apart.", "Up to 9 eV, the mean ε₂, smoothed by 0.1 eV, has peaks of 9.6 at 3.8 eV and 8.9 at 5.3 eV.", "Light of 589 nm lies above the direct gap, so the index there is the real part of a complex one, which we haven't tested and which can change fast with the wavelength. The mean index rises by 0.2566 from 656 to 486 nm, for an Abbe number of 9.3, which doesn't count, since the crystal absorbs at or near those wavelengths.", "Sunlight (AM1.5G) offers 20.5 mA/cm² above the band gap of 1.77 eV, of which a film 500 nm thick on a mirror, with no reflection at its front, absorbs 16.5. With only the radiative loss of a perfect absorber with that gap, a film's efficiency would be 22.3%."]}, "run_times": {"this_property": ["HSE06 single point with band energies, 2 runs (22 atoms, 12 k-points, bands at 4 k-points, spin-polarised): 16 to 32 min each on 16 vCPUs (Intel Xeon).", "PBEsol+U single point, 2 runs (22 atoms, 9 k-points, spin-polarised): 46 s to 7.1 min each on 4 vCPUs (Intel Xeon).", "PBEsol+U search for the lowest filling of the orbitals (22 atoms, 9 k-points, spin-polarised, light settings): 14 min on 4 vCPUs (Intel Xeon).", "r²SCAN+rVV10 single point with independent-particle optics, 2 runs (22 atoms, 96 k-points, spin-polarised): 6.4 min (1 k-point for the optics, 77 empty bands) and 55 min (142 empty bands, k·p interpolation between the k-points) on 16 vCPUs (Intel Xeon).", "Together these used 31 vCPU-hours."]}}